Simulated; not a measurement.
{"material": "amorphous Si₅₆B₂₅P₁₀Li₉ oxide", "nominal_atomic_percent": {"B": 8.96, "Li": 3.23, "O": 64.16, "P": 3.58, "Si": 20.07}, "how_its_cells_were_made": "The learned potential PET-MAD-S 1.6 cooled 6 melts of about 101 atoms (starting temperature 4100 to 4400 K) at 110 to 120 K/ps, with its pressure corrected to DFT's, to 45% of their starting temperature, and then to 300 K in a few ps. VASP, in r²SCAN+rVV10 without spin, then relaxed each glass's atoms and volume at 0 K. Springs kept the hot anions from pairing. So fast a quench leaves more disorder than a real glass has, and the composition may really crystallise or unmix.", "cell": "Number 6 of 6. One cell's values scatter about the glass's.", "atoms_in_the_cell": {"B": 9, "Li": 3, "O": 65, "P": 4, "Si": 20}, "structure": {"method": "A learned potential's quench, last relaxed in r²SCAN+rVV10 by our DFT code.", "cubic_cell_side_angstrom": 10.753, "positions_angstrom": {"B": [[8.93, 2.43, 1.38], [9.48, 6.29, 8.93], [1.41, 10.3, 4.87], [3.42, 0.78, 10.23], [5.42, 2.27, 9.84], [6.06, 1.67, 4.18], [7.15, 3.1, 8.22], [3.85, 6.03, 2.64], [5.47, 6.36, 4.64]], "Li": [[7.33, 9.69, 3.89], [5.65, 5.09, 7.8], [2.43, 7.31, 0.97]], "O": [[4.25, 1.0, 6.96], [10.47, 5.71, 6.31], [2.18, 0.46, 5.46], [10.63, 1.7, 4.24], [9.13, 9.45, 0.43], [5.68, 5.08, 5.12], [2.49, 6.57, 2.85], [4.14, 1.84, 9.72], [4.67, 9.32, 6.32], [2.08, 10.28, 7.78], [6.76, 0.0, 7.04], [10.45, 5.37, 9.24], [9.85, 3.54, 7.2], [4.62, 5.98, 9.51], [8.05, 2.06, 8.43], [8.24, 1.27, 1.55], [2.06, 0.97, 10.17], [10.5, 7.7, 1.6], [6.18, 10.35, 1.37], [3.65, 2.59, 4.44], [4.39, 6.81, 7.31], [5.57, 8.09, 0.09], [5.68, 0.46, 4.72], [0.65, 7.98, 7.51], [8.53, 0.27, 4.49], [7.38, 4.16, 7.44], [6.54, 5.54, 0.54], [4.0, 10.38, 10.66], [6.0, 1.78, 2.82], [2.01, 2.1, 7.72], [0.44, 9.33, 9.6], [2.25, 4.73, 4.7], [6.07, 7.38, 5.36], [5.91, 3.04, 8.83], [6.12, 2.03, 0.23], [1.89, 9.6, 3.77], [0.09, 5.87, 3.48], [6.33, 10.23, 9.54], [10.57, 9.99, 2.36], [9.76, 1.08, 6.55], [8.75, 5.92, 1.85], [4.77, 6.66, 3.54], [6.58, 8.27, 7.8], [8.33, 3.56, 0.9], [4.12, 6.36, 1.28], [7.0, 4.42, 2.99], [3.83, 4.52, 2.78], [1.69, 3.23, 2.9], [2.19, 6.11, 10.04], [8.42, 8.72, 2.75], [2.89, 8.17, 8.93], [1.6, 7.13, 5.31], [1.44, 3.55, 9.92], [1.58, 0.8, 2.29], [9.33, 7.39, 9.74], [2.15, 5.84, 7.61], [10.27, 2.45, 1.72], [10.55, 1.68, 9.0], [2.06, 9.19, 1.31], [6.64, 2.65, 4.94], [8.67, 6.1, 7.88], [8.72, 9.71, 8.58], [0.06, 10.15, 5.14], [8.34, 4.76, 5.24], [0.46, 5.24, 0.97]], "P": [[1.42, 10.0, 2.34], [9.54, 8.91, 1.82], [2.97, 3.7, 3.76], [9.83, 0.62, 5.08]], "Si": [[9.54, 2.11, 7.81], [0.62, 2.05, 2.79], [5.38, 7.91, 6.74], [5.25, 6.48, 0.18], [1.55, 8.94, 8.47], [0.98, 5.07, 10.18], [5.34, 0.05, 6.26], [1.35, 2.11, 9.22], [7.59, 4.85, 1.56], [3.24, 6.56, 8.67], [9.02, 4.89, 6.76], [0.99, 6.58, 6.73], [9.63, 8.96, 9.68], [6.61, 1.16, 1.48], [7.13, 9.73, 8.24], [10.32, 6.09, 1.98], [1.58, 6.11, 4.08], [5.48, 9.69, 0.05], [6.96, 4.22, 4.61], [2.64, 0.81, 6.99]]}}, "density": {"method": "The volume that VASP's r²SCAN+rVV10 gave after the learned potential's quench.", "known_error": "It was 4% from the measured density (root mean square) in 45 oxide glasses and dense films.", "g_per_cm3": 2.46}, "thermal_conductivity": {"method": "Calculated by the harmonic theory of Allen and Feldman, in r²SCAN+rVV10 without spin, by our plane-wave PAW DFT code. That relaxed the cell's atoms again at its volume, to 0.003 eV/Å, and found its force constants by perturbation theory, at 500 eV and Γ. They were interpolated to 4×4×4 wavevectors, with the long-ranged forces of the Born charges. A mode's diffusivity sums its couplings to the others by the heat flux, and we gave that sum's delta function a Gaussian's standard deviation of 1.6 meV, which is four spacings of the lower half of the modes. The modes have Bose–Einstein statistics, and the structure is frozen at every temperature. Anharmonicity, the long free paths of sound waves, any electrons' heat and a film's interfaces are left out.", "known_error": "It usually reads low, and it failed its check on films. For about 55 bulk oxide glasses at room temperature, it gave a median 0.8 of the measured value, and 0.65 to 1.1 for eight in ten. About a quarter of those were measured as diffusivities, which we multiplied by our own heat capacities. For 19 oxide and nitride films the median was 0.8 too, but that range was 0.5 to 1.6, and it predicted the changes between one laboratory's films no better than assuming none. In–Zn and In–Ga–Zn oxides read 0.45 to 0.75, and no oxide of Hf or Zr could be checked. Other temperatures are nearly unchecked, and the cold values can be much lower still, as Si₃N₄'s was at 100 K.", "at_300_k_w_per_m_k": 0.902, "along_x_y_and_z_at_300_k_w_per_m_k": [0.883, 0.899, 0.923], "by_temperature_w_per_m_k": {"100 K": 0.441, "150 K": 0.614, "200 K": 0.739, "250 K": 0.831, "300 K": 0.902, "400 K": 1.0, "500 K": 1.06, "600 K": 1.11}}, "dielectric_response": {"method": "Perturbation theory in r²SCAN+rVV10 by our DFT code, on a shifted 2×2×2 mesh, with the ions' part from the harmonic modes at Γ. One soft mode can dominate that part in a cell.", "known_error": "These weren't themselves checked against measurements. In 356 oxide cells both constants were a median 2% above those of a method in VASP, whose static constant erred by about 25% against measured oxides. That one was 1.6 to 1.8 times too high for five of nine films with much La or Zr, and only 0.4 to 0.6 of the four highest measured constants, those of Nb₂O₅, SrTa₂O₆, LaLuO₃ and a bismuth borate.", "electronic_dielectric_constant": 2.35, "static_dielectric_constant": 5.01, "mean_born_charges_e": {"B": 2.28, "Li": 1.15, "O": -1.6, "P": 3.4, "Si": 3.32}}, "run_times": ["r²SCAN+rVV10 relaxation, perturbation theory with a field and Allen–Feldman sums in our DFT code (101 atoms): 366 s on 16 vCPUs (AMD EPYC)."]}